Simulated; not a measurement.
{"step": "C6H6* → cyclo[CCHCHCHCHCH]* + H*", "abbreviations": {"C6H6": "benzene, C6H6"}, "face": "Al₃Ti(110)", "about": "Part of a network of reactions for the thermal atomic layer deposition of Al3Ti on itself. The slab was cut from the crystal at rev-vdW-DF2's lattice (a = 3.833, c = 8.610 Å), and is 8.1 Å thick, with its lowest 57% of atoms held and Al outermost. In rev-vdW-DF2 it had the lowest surface energy of 23 endings of 9 low-index faces that aren't polar, each in its smallest cell, at chemical potentials midway between those of the film's equilibria with its two neighbouring solids. In rev-vdW-DF2's tests of this slab with Cl, CO and an adatom, a finer k-mesh than the energies' moved an energy of adsorption by up to 0.03 eV (1.9%), a wider cell (where the site was the same) by 0.007 eV (0.5%), and more held layers by 0.07 eV (4.5%), where the percentages are of those energies' mean size.", "method": "Plane-wave PAW DFT in our DFT code. rev-vdW-DF2 made the structures and vibrations, from starts that learned potentials proposed, and r²SCAN+rVV10, optB88-vdW and RPBE are single points on those structures. optB88-vdW is close kin to rev-vdW-DF2, so their agreement shows little, and RPBE has no dispersion, so it binds large fragments too weakly. A star marks what is adsorbed. Each fragment is alone in its cell on a clean face, where a film that grows is crowded and rough. Energies are electronic, with no zero-point energy unless they say so. The slab is Al66Ti18, with its lowest 48 atoms held, in a cell of 1.40 nm² by 27.5 Å, with a dipole correction. Its k-mesh is 2×2 shifted for structures and 3×3 shifted for energies, which are extrapolated from a Gaussian smearing of 0.2 eV. Each energy had a search for lower electronic states. rev-vdW-DF2's also tested for a magnet, and the other methods have spin only where it found one. Wavenumbers are with the slab held still, so by the reduced mass the stretch of a bond to one of its atoms is too low, by up to about half where that atom is much the lighter. Reactants and products are each at their lowest found, and apart, from runs that aren't among those timed here. Free molecules and solids were relaxed in rev-vdW-DF2 too, in cells and meshes of their own, and each method has one cutoff for them and the slab. Atoms count as bonded within 1.22 times the sum of their covalent radii plus 0.1 Å, and hollows of different stacking aren't told apart.", "search": "The learned potential PET-MAD began 18 scans and 40 guesses with the bonds half made, and refined the lowest, which it also tried at 24 other places. Another learned potential climbed from 32 copies of the lowest tops. DFT tried 4 of the lowest paths, and a lower one may exist. Moves between sites and conformers are taken to be faster than the step. One calculator jumped between all these structures, which is the likely cause of any warning on its trajectory's energy.", "known_errors": ["Against 15 barriers of small molecules on Ru, Rh, Ir and NiAl, derived from measurements (three are those of functionals that match molecular beams, one of them RPBE), the mean absolute error was 0.41 eV (46% of the mean size) in rev-vdW-DF2, 0.50 (55%) in r²SCAN+rVV10, 0.35 (39%) in optB88-vdW and 0.16 (18%) in RPBE. On average rev-vdW-DF2 put the 7 from the gas 0.56 eV (77%) too low, the 5 splittings on the surface 0.29 eV (31%) too low and the 3 recombinations 0.28 eV (22%) too high. In rev-vdW-DF2, 29 differences between them of over 0.2 eV (0.87 on average) were 58% off, and 86% had the right sign. So rev-vdW-DF2 missed our pass mark (0.2 eV and 25%, with differences under 50% off and 85% right in sign). RPBE met it. Trends between faces are barely tested. No measured case had a halogen, a precursor or a large ligand, or was on Mo or a silicide.", "A random 162 steps were searched again on PET-MAD alone, about three times as hard and from another seed. In rev-vdW-DF2 its top was over 0.1 eV lower (about 14% of a typical barrier) in 24, and that much higher in 11. Only 10 of the lower ones were converged saddles that lead to the products, and those were at most 0.5 eV lower.", "As a test of the program alone, VASP made r²SCAN+rVV10 single points on the same structures for 1099 steps of smaller fragments without spin. Its barriers differed from our DFT code's by a mean 0.004 eV (0.6% of their mean size), and by at most 0.03."], "outcome": "The top is a saddle that was converged on DFT's forces, with a negative curvature along its mode. DFT relaxations from its two sides gave the structures before and after it. Those could stop at 0.05 eV/Å, so either may be a shelf and no true minimum.", "top_above_the_reactants_eV": {"rev-vdW-DF2": 1.43, "r²SCAN+rVV10": 1.45, "optB88-vdW": 1.58, "RPBE": 1.78, "range": "0.35 eV, 22% of their mean size (0.15 eV without RPBE)"}, "top_above_the_free_molecule_eV": {"rev-vdW-DF2": 0.92, "r²SCAN+rVV10": 0.93, "optB88-vdW": 0.99, "RPBE": 1.97, "range": "1.05 eV, 87% of their mean size (0.07 eV without RPBE)", "signs": "agree"}, "reaction_energy_eV": {"rev-vdW-DF2": 0.46, "r²SCAN+rVV10": 0.44, "optB88-vdW": 0.48, "RPBE": 0.59, "range": "0.15 eV, 30% of their mean size (0.04 eV without RPBE)", "signs": "agree"}, "rates": {"about": "By transition-state theory, at kT/h over the highest in free energy of the top and the two sides, with no tunnelling, diffusion or count of equivalent paths. Where two fragments meet, a constant is per site, and is to be multiplied by both coverages. The adsorbate's atoms vibrate harmonically on a rigid slab, with imaginary modes and those under 50 cm⁻¹ raised to that, which understates the entropy of what is loosely bound.", "°C": [200, 300, 400], "forward": {"rev-vdW-DF2_zero_point_change_to_the_top_eV": -0.25, "rev-vdW-DF2_prefactor_over_the_top_at_300_°C_per_s": "7.6e+11", "log10_rate_constant_per_s": {"rev-vdW-DF2": [-0.9, 1.4, 3.1], "r²SCAN+rVV10": [-1.1, 1.3, 2.9], "optB88-vdW": [-2.4, 0.2, 2.0], "RPBE": [-4.5, -1.6, 0.5], "range": [3.6, 3.0, 2.6], "range_without_RPBE": [1.5, 1.2, 1.1]}}, "backward": {"rev-vdW-DF2_zero_point_change_to_the_top_eV": -0.1, "rev-vdW-DF2_prefactor_over_the_top_at_300_°C_per_s": "5.1e+12", "log10_rate_constant_per_s": {"rev-vdW-DF2": [3.3, 5.0, 6.2], "r²SCAN+rVV10": [2.9, 4.7, 5.9], "optB88-vdW": [2.0, 4.0, 5.3], "RPBE": [1.0, 3.1, 4.6], "range": [2.3, 1.9, 1.6], "range_without_RPBE": [1.3, 1.0, 0.9]}}, "from_the_gas": {"about": "Of an ideal gas that is trapped at every collision, and then either leaves or takes this step, on 15 sites a nm².", "collisions_per_site_and_s_at_10_Pa": [9100.0, 8300.0, 7700.0], "log10_chance_per_collision": {"rev-vdW-DF2": [-11.1, -9.6, -8.5], "r²SCAN+rVV10": [-11.3, -9.7, -8.6], "optB88-vdW": [-11.9, -10.2, -9.0], "RPBE": [-22.3, -18.8, -16.3], "range": [11.2, 9.2, 7.8], "range_without_RPBE": [0.8, 0.6, 0.5]}}}, "in_rev-vdW-DF2": {"apart": {"C6H6*": "no bond to the slab", "cyclo[CCHCHCHCHCH]*": "C to 2 Al", "H*": "H to 2 Al and 1 Ti"}, "along_the_path": {"before": {"eV_against_the_top_on_the_structures_mesh": -1.46, "parting_C7–H8_Å": 1.09, "bonded": "no bond to the slab"}, "top": {"eV_against_the_top_on_the_structures_mesh": 0.0, "parting_C7–H8_Å": 1.62, "bonded": "C to 1 Al (×2); C to 2 Al and 1 Ti; H to 1 Ti"}, "after": {"eV_against_the_top_on_the_structures_mesh": -0.15, "parting_C7–H8_Å": 2.25, "bonded": "C to 1 Al (×2); C to 2 Al and 1 Ti; H to 2 Al and 1 Ti"}}, "at_the_top": {"bonds_to_the_slab_Å": {"C5–Al(s)": [2.33], "C7–Al(s)": [2.38, 2.38], "C7–Ti(s)": [2.38], "H8–Ti(s)": [1.88], "C9–Al(s)": [2.33]}, "own_bonds_Å": {"C1–C3": 1.39, "C3–C5": 1.4, "C5–C7": 1.46, "C7–C9": 1.46, "C1–C11": 1.4, "C9–C11": 1.4}, "bader_charge_e": -1.54, "bader_charges_e": {"C1": -0.01, "C3": -0.01, "C5": -0.26, "C7": -0.61, "C9": -0.26, "C11": -0.01}, "work_function_eV": {"clean": 4.3, "with_it": 3.78}, "d_band_centre_of_the_bonded_atoms_when_clean_eV": 1.23, "largest_move_of_a_slab_atom_Å": 0.19, "wavenumbers_cm-1": "863i 56 66 132 141 179 213 400 424 442 578 602 660 697 755 809 893 902 947 968 1024 1037 1139 1158 1193 1287 1316 1380 1398 1495 1526 3005 3007 3073 3077 3110", "structure_Å": "C1 0.00 0.00 3.80; H2 0.00 -0.53 4.75; C3 1.20 0.39 3.20; H4 2.15 0.22 3.70; C5 1.20 1.04 1.95; H6 2.14 1.51 1.62; C7 0.00 1.30 1.18; H8 -0.01 2.82 0.61; C9 -1.21 1.04 1.95; H10 -2.14 1.51 1.62; C11 -1.20 0.39 3.20; H12 -2.15 0.22 3.70; Al(s) 1.40 -0.19 -0.01; Ti(s) -0.01 2.01 -1.08; Al(s) -1.42 -0.19 -0.01"}}, "notes": ["In RPBE the reactant lies above the free molecule at this structure, so that method's rates here mean little.", "No barrier was sought between the gas and its adsorbed state."], "run_times": ["a search for a fragment's poses with the learned potential PET-MAD (96 atoms): 1,037 s on 16 vCPUs (AMD EPYC).", "a search for a step's saddles with the learned potential PET-MAD (96 atoms): 1,055 s on 16 vCPUs (AMD EPYC).", "rev-vdW-DF2 search for a saddle and its ends in our DFT code, with the learned potential PET-MAD choosing the steps, 2 runs (96 atoms): 1,056 to 1,314 s each on 16 vCPUs (AMD EPYC, Intel Xeon).", "rev-vdW-DF2 relaxation of a slab in our DFT code (84 atoms): 22 s on 16 vCPUs (AMD EPYC).", "rev-vdW-DF2 single point on a slab in our DFT code, with a search for lower electronic states, 3 runs (84 to 96 atoms): 15 to 220 s each on 16 vCPUs (AMD EPYC).", "r²SCAN+rVV10 single point on a slab in our DFT code, with a search for lower electronic states, 2 runs (84 to 96 atoms): 85 to 121 s each on 16 vCPUs (AMD EPYC).", "optB88-vdW single point on a slab in our DFT code, with a search for lower electronic states, 2 runs (84 to 96 atoms): 29 to 43 s each on 16 vCPUs (AMD EPYC).", "RPBE single point on a slab in our DFT code, with a search for lower electronic states, 2 runs (84 to 96 atoms): 21 to 45 s each on 16 vCPUs (AMD EPYC, Intel Xeon).", "searches for saddles and their ends with a learned potential, and not DFT (96 atoms): 10 s on one shared H100.", "rev-vdW-DF2 force constants of an adsorbate by finite differences in our DFT code, 2 runs (96 atoms): 449 to 492 s each on 16 vCPUs (AMD EPYC)."]}